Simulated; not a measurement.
{"formula": "Pd4Ag3Bi", "space_group": "I4/mmm", "property": "plasma frequency and Fermi velocity", "method": {"name": "r²SCAN", "program": "The DFT code and BoltzTraP2 26.3.1", "known_error": "In our tests on 28 metals, its plasma frequencies missed the measured ones by 13% in the median and were mostly too high, most of all in the magnets Fe and FeSn, at 1.7 and 2.6 times the measured."}, "notes": ["BoltzTraP2 interpolated the bands from 153 irreducible k-points. The sums over the Fermi surface are at 300 K, without spin–orbit coupling. The plasma frequency is Drude's, unscreened. All electrons are taken to have one mean free path λ, which isn't calculated. Correlations that make electrons heavier are left out."], "caution": "The crystal's structure or ground state is in some doubt; see the notes after the results.", "values": {"plasma_frequency_eV": 5.1, "rms_fermi_velocity_1e5_m_per_s": 7.36, "resistivity_times_mean_free_path_1e-16_ohm_m2": 14.5, "lowest_plasma_frequency_eV": 4.29, "highest_plasma_frequency_eV": 5.47, "resistivity_times_mean_free_path_along_best_axis_1e-16_ohm_m2": 12.5, "resistivity_times_mean_free_path_along_worst_axis_1e-16_ohm_m2": 21.0}, "structure": {"cell": {"a": 4.761, "c": 12.005}, "sites": [["Pd", "8g", 0, 0.5, 0.1255], ["Ag", "2a", 0, 0, 0], ["Ag", "4e", 0, 0, 0.2442], ["Bi", "2b", 0, 0, 0.5]], "relaxed_in": "r²SCAN", "starting_structure": "a calculated one from the Alexandria database"}, "ground_state": {"method": "r²SCAN", "program": "dft", "energy_above_hull_meV_per_atom": 21, "magnetic_order": "none"}, "notes_on_the_results": {"notes": ["The plasma frequency is 5.47 eV in the ab plane and 4.29 along c, with a root mean square of 5.10. On their own k-mesh, these sums have 0.31 states per eV and atom at the Fermi level.", "The resistivity times λ is 12.5 × 10⁻¹⁶ Ω m² in the ab plane and 21.0 along c, with a harmonic mean of 14.5.", "The remaining notes are on the crystal's structure and ground state.", "The crystal's relaxation moved far from the starting structure."]}, "run_times": {"this_property": ["r²SCAN single point with band energies, 2 runs (8 atoms, 400 k-points): 14 s (bands at 60 k-points) and 25 s (bands at 153 k-points) on 4 vCPUs (AMD EPYC).", "r²SCAN single point with band energies (8 atoms, 400 k-points, bands at 320 k-points): 15 s on 16 vCPUs (AMD EPYC).", "BoltzTraP2, band interpolation and Boltzmann transport, 2 runs (8 atoms, 6 bands): 10 s (60 irreducible k-points) and 10 s (153 irreducible k-points) on 4 vCPUs (AMD EPYC).", "Together these used 7.9 vCPU-minutes."]}}